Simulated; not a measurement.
{"formula": "ScNiAu2", "space_group": "I-4m2", "property": "plasma frequency and Fermi velocity", "method": {"name": "r²SCAN", "program": "The DFT code and BoltzTraP2 26.3.1", "known_error": "In our tests on 28 metals, its plasma frequencies missed the measured ones by 13% in the median and were mostly too high, most of all in the magnets Fe and FeSn, at 1.7 and 2.6 times the measured."}, "notes": ["BoltzTraP2 interpolated the bands from 278 irreducible k-points. The sums over the Fermi surface are at 300 K, without spin–orbit coupling. The plasma frequency is Drude's, unscreened. All electrons are taken to have one mean free path λ, which isn't calculated. Correlations that make electrons heavier are left out."], "values": {"plasma_frequency_eV": 4.45, "rms_fermi_velocity_1e5_m_per_s": 6.19, "resistivity_times_mean_free_path_1e-16_ohm_m2": 16.1, "lowest_plasma_frequency_eV": 4.24, "highest_plasma_frequency_eV": 4.84, "resistivity_times_mean_free_path_along_best_axis_1e-16_ohm_m2": 13.2, "resistivity_times_mean_free_path_along_worst_axis_1e-16_ohm_m2": 18.2}, "structure": {"cell": {"a": 3.942, "c": 8.232}, "sites": [["Sc", "2a", 0, 0, 0], ["Ni", "2c", 0, 0.5, 0.25], ["Au", "2b", 0, 0, 0.5], ["Au", "2d", 0, 0.5, 0.75]], "relaxed_in": "r²SCAN", "starting_structure": "a calculated one from the Alexandria database"}, "ground_state": {"method": "r²SCAN", "program": "dft", "energy_above_hull_meV_per_atom": 113, "magnetic_order": "none"}, "notes_on_the_results": {"notes": ["The plasma frequency is 4.24 eV in the ab plane and 4.84 along c, with a root mean square of 4.45. On their own k-mesh, these sums have 0.32 states per eV and atom at the Fermi level.", "The resistivity times λ is 18.2 × 10⁻¹⁶ Ω m² in the ab plane and 13.2 along c, with a harmonic mean of 16.1."]}, "run_times": {"this_property": ["r²SCAN single point with band energies, 3 runs (4 atoms, 800 k-points): from 16 s (bands at 114 k-points) to 37 s (bands at 320 k-points) on 4 vCPUs (Intel Xeon), summing to 76 s.", "BoltzTraP2, band interpolation and Boltzmann transport, 2 runs (4 atoms, 3 bands): 7 s (114 irreducible k-points) and 8 s (278 irreducible k-points) on 4 vCPUs (AMD EPYC).", "Together these used 6.1 vCPU-minutes."]}}